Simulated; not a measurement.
{"step": "Co(EtCp)2* + H* → Co(EtCp)* + EtCpH*", "abbreviations": {"EtCpH": "1-ethylcyclopentadiene, C7H10", "EtCp": "ethylcyclopentadienyl, C7H9"}, "face": "CoAl(110)", "about": "Part of a network of reactions for the thermal atomic layer deposition of CoAl on itself. The slab was cut from the crystal at rev-vdW-DF2's lattice (a = 2.839 Å), and is 6.2 Å thick, with its lowest 50% of atoms held and Al and Co outermost. It's the face that NiAl and RhAl have lowest in rev-vdW-DF2, and its surface energy is 5% above that of CoAl's own lowest, (210), at the middle of the film's range of chemical potentials. In rev-vdW-DF2's tests of this slab with Cl, CO and an adatom, a finer k-mesh than the energies' moved an energy of adsorption by up to 0.02 eV (0.8%), a wider cell (where the site was the same) by 0.006 eV (0.3%), and more held layers by 0.04 eV (1.9%), where the percentages are of those energies' mean size. The clean slab has no moment in rev-vdW-DF2, but r²SCAN+rVV10 has a magnetic state that is 41 meV an atom lower, which isn't used.", "method": "Plane-wave PAW DFT in our DFT code. rev-vdW-DF2 made the structures and vibrations, from starts that learned potentials proposed, and r²SCAN+rVV10, optB88-vdW and RPBE are single points on those structures. optB88-vdW is close kin to rev-vdW-DF2, so their agreement shows little, and RPBE has no dispersion, so it binds large fragments too weakly. A star marks what is adsorbed. Each fragment is alone in its cell on a clean face, where a film that grows is crowded and rough. Energies are electronic, with no zero-point energy unless they say so. The slab is Al56Co56, with its lowest 56 atoms held, in a cell of 1.60 nm² by 25 Å, with a dipole correction. Its k-mesh is 2×2 shifted for structures and 2×2 shifted for energies, which are extrapolated from a Gaussian smearing of 0.2 eV. Each energy had a search for lower electronic states. rev-vdW-DF2's also tested for a magnet, and the other methods have spin only where it found one. Wavenumbers are with the slab held still, so by the reduced mass the stretch of a bond to one of its atoms is too low, by up to about half where that atom is much the lighter. Reactants and products are each at their lowest found, and apart, from runs that aren't among those timed here. For a metal complex that any cycle doses, a whole silane, H2, O2, O3 and N2O, that is only among the forms in which it lands from the gas. Atoms count as bonded within 1.22 times the sum of their covalent radii plus 0.1 Å, and hollows of different stacking aren't told apart.", "search": "The learned potential PET-MAD began 64 scans, and refined the lowest. Another learned potential climbed from 32 copies of the lowest tops. DFT tried 2 of the lowest paths, and a lower one may exist. Moves between sites and conformers are taken to be faster than the step. One calculator jumped between all these structures, which is the likely cause of any warning on its trajectory's energy.", "known_errors": ["Against 15 barriers of small molecules on Ru, Rh, Ir and NiAl, derived from measurements (three are those of functionals that match molecular beams, one of them RPBE), the mean absolute error was 0.41 eV (46% of the mean size) in rev-vdW-DF2, 0.50 (55%) in r²SCAN+rVV10, 0.35 (39%) in optB88-vdW and 0.16 (18%) in RPBE. On average rev-vdW-DF2 put the 7 from the gas 0.56 eV (77%) too low, the 5 splittings on the surface 0.29 eV (31%) too low and the 3 recombinations 0.28 eV (22%) too high. In rev-vdW-DF2, 29 differences between them of over 0.2 eV (0.87 on average) were 58% off, and 86% had the right sign. So rev-vdW-DF2 missed our pass mark (0.2 eV and 25%, with differences under 50% off and 85% right in sign). RPBE met it. Trends between faces are barely tested. No measured case had a halogen, a precursor or a large ligand, or was on Mo or a silicide.", "In all 26 whole reactions that were checked against tabulated enthalpies (of metal halides, carbonyls and RuO₄), all four methods put the way from the gaseous precursor to the film too far uphill, by a mean 1.6 to 1.9 eV a molecule (47% to 57% of the mean size). Their spread doesn't show this error, and how it's shared among the steps is unknown.", "A random 162 steps were searched again on PET-MAD alone, about three times as hard and from another seed. In rev-vdW-DF2 its top was over 0.1 eV lower (about 14% of a typical barrier) in 24, and that much higher in 11. Only 10 of the lower ones were converged saddles that lead to the products, and those were at most 0.5 eV lower.", "As a test of the program alone, VASP made r²SCAN+rVV10 single points on the same structures for 1099 steps of smaller fragments without spin. Its barriers differed from our DFT code's by a mean 0.004 eV (0.6% of their mean size), and by at most 0.03."], "outcome": "The top is a saddle that was converged on DFT's forces, with a negative curvature along its mode. DFT relaxations from its two sides gave the structures before and after it. Those could stop at 0.05 eV/Å, so either may be a shelf and no true minimum. It's the highest point of a path of several stages, not all of which DFT followed. The reactants are still whole on both sides of this saddle, so it only changes how they're bound. ", "top_above_the_reactants_eV": {"rev-vdW-DF2": 1.34, "optB88-vdW": 1.25, "RPBE": 1.22}, "reaction_energy_eV": {"rev-vdW-DF2": -1.12, "r²SCAN+rVV10": -1.17, "optB88-vdW": -1.12, "RPBE": -0.87, "range": "0.30 eV, 28% of their mean size (0.05 eV without RPBE)", "signs": "agree"}, "rates": {"about": "By transition-state theory, at kT/h over the highest in free energy of the top and the two sides, with no tunnelling, diffusion or count of equivalent paths. Where two fragments meet, a constant is per site, and is to be multiplied by both coverages. The adsorbate's atoms vibrate harmonically on a rigid slab, with imaginary modes and those under 50 cm⁻¹ raised to that, which understates the entropy of what is loosely bound.", "°C": [200, 300, 400], "forward": {"rev-vdW-DF2_zero_point_change_to_the_top_eV": -0.06, "rev-vdW-DF2_prefactor_over_the_top_at_300_°C_per_s": "1.1e+13", "log10_rate_constant_per_s": {"rev-vdW-DF2": [-0.6, 1.8, 3.5], "r²SCAN+rVV10": [-2.1, 0.6, 2.5], "optB88-vdW": [0.3, 2.6, 4.2], "RPBE": [0.6, 2.8, 4.4], "range": [2.7, 2.2, 1.9], "range_without_RPBE": [2.4, 2.0, 1.7]}}, "backward": {"rev-vdW-DF2_zero_point_change_to_the_top_eV": -0.2, "rev-vdW-DF2_prefactor_over_the_top_at_300_°C_per_s": "3.3e+13", "log10_rate_constant_per_s": {"rev-vdW-DF2": [-10.6, -6.4, -3.3], "r²SCAN+rVV10": [-12.6, -8.0, -4.7], "optB88-vdW": [-9.7, -5.6, -2.7], "RPBE": [-6.8, -3.2, -0.7], "range": [5.8, 4.8, 4.0], "range_without_RPBE": [2.9, 2.4, 2.0]}}}, "in_rev-vdW-DF2": {"apart": {"Co(EtCp)2*": "C to 1 Co; C to 1 Al and 2 Co; H to 1 Co", "H*": "H to 2 Co", "Co(EtCp)*": "Co to 2 Al and 2 Co", "EtCpH*": "C to 1 Co (×2); C to 1 Al and 1 Co (×2)"}, "along_the_path": {"before": {"eV_against_the_top_on_the_structures_mesh": -1.25, "parting_Co1–C32_Å": 2.13, "forming_C26–H34_Å": 3.44, "bonded": "C to 1 Co (×2); C to 1 Al and 2 Co; H to 2 Co"}, "top": {"eV_against_the_top_on_the_structures_mesh": 0.0, "parting_Co1–C32_Å": 2.04, "forming_C26–H34_Å": 3.17, "bonded": "C to 1 Co (×2); C to 1 Al and 1 Co; H to 2 Co"}, "after": {"eV_against_the_top_on_the_structures_mesh": -0.52, "parting_Co1–C32_Å": 2.06, "forming_C26–H34_Å": 3.46, "bonded": "Co to 2 Al; C to 1 Co (×2); C to 1 Al and 1 Co; H to 1 Co; H to 2 Co"}}, "at_the_top": {"bonds_to_the_slab_Å": {"C28–Co(s)": [2.07], "C30–Co(s)": [2.08], "C30–Al(s)": [2.42], "C32–Co(s)": [2.36], "H34–Co(s)": [1.69, 1.7]}, "own_bonds_Å": {"C2–C6": 1.52, "Co1–C9": 2.09, "C6–C9": 1.5, "Co1–C10": 2.07, "C9–C10": 1.43, "Co1–C12": 2.06, "C10–C12": 1.44, "Co1–C14": 2.05, "C12–C14": 1.43, "Co1–C16": 2.03, "C9–C16": 1.44, "C14–C16": 1.44, "C18–C22": 1.53, "C22–C25": 1.5, "C25–C26": 1.38, "Co1–C30": 2.05, "C28–C30": 1.48, "Co1–H31": 1.72, "C30–H31": 1.18, "Co1–C32": 2.04, "C25–C32": 1.46, "C30–C32": 1.49}, "bader_charge_e": -0.98, "bader_charges_e": {"Co1": 0.63, "C2": 0.02, "C6": 0.06, "C9": -0.08, "C10": -0.12, "C12": -0.12, "C14": -0.11, "C16": -0.12, "C18": 0.03, "C22": 0.04, "C25": -0.05, "C26": -0.15, "C28": -0.18, "C30": -0.45, "C32": -0.28}, "work_function_eV": {"clean": 5.01, "with_it": 4.17}, "d_band_centre_of_the_bonded_atoms_when_clean_eV": -0.72, "moment_of_the_cell_μB": 1.01, "largest_move_of_a_slab_atom_Å": 0.16, "wavenumbers_cm-1": "42i 36 43 52 62 67 80 83 93 111 128 142 171 191 221 245 253 267 332 345 358 362 382 432 434 449 546 556 572 581 610 626 637 725 744 758 770 776 800 811 814 845 862 866 886 894 900 965 969 1003 1003 1031 1039 1044 1046 1051 1057 1077 1093 1119 1137 1190 1208 1211 1238 1241 1243 1279 1290 1299 1326 1329 1352 1362 1364 1373 1406 1414 1434 1443 1446 1448 1460 1491 2241 2773 2856 2903 2908 2925 2938 2951 2984 2998 3000 3018 3055 3105 3114 3129 3138 3147", "structure_Å": "Co1 0.00 0.00 3.56; C2 -1.90 -3.43 3.58; H3 -2.41 -2.59 3.07; H4 -2.15 -4.34 3.01; H5 -2.34 -3.53 4.58; C6 -0.39 -3.23 3.64; H7 0.07 -4.08 4.17; H8 0.03 -3.25 2.61; C9 0.03 -1.96 4.31; C10 1.35 -1.39 4.29; H11 2.19 -1.78 3.72; C12 1.36 -0.20 5.10; H13 2.22 0.45 5.26; C14 0.05 -0.01 5.62; H15 -0.28 0.81 6.25; C16 -0.78 -1.07 5.10; H17 -1.84 -1.19 5.29; C18 -3.96 0.86 3.89; H19 -4.00 0.00 3.20; H20 -3.38 0.56 4.77; H21 -4.99 1.07 4.21; C22 -3.34 2.08 3.21; H23 -4.00 2.39 2.36; H24 -3.35 2.95 3.89; C25 -1.96 1.89 2.69; C26 -1.01 2.89 2.52; H27 -1.13 3.92 2.84; C28 0.24 2.34 1.97; H29 1.19 2.67 2.37; C30 -0.02 0.90 1.72; H31 0.82 0.16 2.07; C32 -1.40 0.62 2.22; H33 -2.00 -0.28 2.01; H34 -3.10 4.52 0.79; Co(s) 0.47 1.89 -0.04; Al(s) 0.54 -0.60 -0.10; Co(s) -1.83 0.29 -0.08; Co(s) -4.14 3.59 -0.18; Co(s) -1.88 5.19 -0.18"}}, "notes": ["Co(EtCp)2* is taken as it lands from the gas, with no full bond from its Co to the slab. A form with one may be much lower, and may be the one in which it lands on another face.", "Whatever has over nine atoms other than H is in a wider cell than the rest. Each energy is taken against its own cell's clean slab."], "doubts": ["Some of these results are doubtful; see the notes after them."], "notes_on_the_results": {"doubts": ["Co(EtCp)* has a moment, but r²SCAN+rVV10 would make the whole slab a magnet. So that method ran without spin, and its energy includes rev-vdW-DF2's change with spin, of -0.03 eV.", "The top has a moment, but r²SCAN+rVV10 would make the whole slab a magnet. So that method ran without spin, and its energy includes rev-vdW-DF2's change with spin, of -0.18 eV."]}, "run_times": ["a search for a fragment's poses with the learned potential PET-MAD (145 atoms): 1,789 s on 16 vCPUs (AMD EPYC).", "a search for a step's saddles with the learned potential PET-MAD (146 atoms): 6,698 s on 16 vCPUs (Intel Xeon).", "rev-vdW-DF2 search for a saddle and its ends in our DFT code, with the learned potential PET-MAD choosing the steps (146 atoms): 22,321 s on 16 vCPUs (AMD EPYC).", "rev-vdW-DF2 relaxation of a slab in our DFT code (112 atoms): 90 s on 16 vCPUs (AMD EPYC).", "rev-vdW-DF2 single point on a slab in our DFT code, with a search for lower electronic states, 4 runs (112 to 146 atoms): 39 to 1,144 s each on 16 vCPUs (AMD EPYC, Intel Xeon).", "r²SCAN+rVV10 single point on a slab in our DFT code, with a search for lower electronic states, 2 runs (112 to 146 atoms): 206 to 229 s each on 16 vCPUs (AMD EPYC).", "optB88-vdW single point on a slab in our DFT code, with a search for lower electronic states, 2 runs (112 to 146 atoms): 59 to 2,775 s each on 16 vCPUs (AMD EPYC, Intel Xeon).", "RPBE single point on a slab in our DFT code, with a search for lower electronic states, 2 runs (112 to 146 atoms): 37 to 1,999 s each on 16 vCPUs (AMD EPYC, Intel Xeon).", "searches for saddles and their ends with a learned potential, and not DFT (146 atoms): 31 s on one shared H100.", "rev-vdW-DF2 force constants of an adsorbate by finite differences in our DFT code, 6 runs (146 atoms): 1,294 to 6,082 s each on 16 vCPUs (AMD EPYC, Intel Xeon)."]}